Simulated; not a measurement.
{"formula": "Hg2Zn2OF6", "space_group": "Fd-3m", "property": "refractive index and optical absorption", "method": {"name": "r²SCAN by independent particles, moved to HSE06's gap, without excitons, local fields, phonons or spin–orbit coupling", "program": "dft", "known_error": "In our tests on 54 crystals with direct gaps over 1.2 eV, it missed the refractive index measured below the gap by 3% on average, while Abbe numbers were about a quarter too high, and absorption near the edge was often only half the measured."}, "notes": ["If p, d or f levels of Hg form a band edge, spin–orbit coupling mixes them, which can brighten a weak or forbidden transition, though not one that parity forbids.", "The onsets share the error of HSE06's gap. In our tests on 31 oxides and halides of Zn, Cd, Ga, In, Ge, Sn or Sb, HSE06's gap was nearly always narrower than the measured one, by 0.55 eV on average.", "The remaining notes are on the crystal's structure and ground state.", "The gap of a halide in r²SCAN is typically 25 to 35% too narrow, by our tests.", "With spin–orbit coupling a gap in r²SCAN is usually too narrow, so it needn't be nearer the real one than the gap without."], "caution": "Some of these results are doubtful; see the notes after them.", "structure": {"origin_choice": 2, "cell": {"a": 10.426}, "sites": [["Hg", "16c", 0, 0, 0], ["Zn", "16d", 0.5, 0.5, 0.5], ["O", "8a", 0.125, 0.125, 0.125], ["F", "48f", 0.4246, 0.125, 0.125]], "relaxed_in": "r²SCAN", "starting_structure": "a measured one from the Crystallography Open Database"}, "values": {"refractive_index_at_long_wavelengths": 1.79, "electronic_permittivity": 3.2, "refractive_index_at_589_nm": 1.83, "abbe_number": null, "onset_of_direct_absorption_at_1_per_μm_eV": 4.25, "onset_above_band_gap_eV": 1.68, "onset_of_direct_absorption_at_10_per_μm_eV": 4.43, "direct_absorption_at_589_nm_per_μm": 0, "efficiency_of_an_ideal_solar_cell_0.5_μm_thick_by_direct_absorption_percent": 0.3}, "ground_state": {"method": "r²SCAN", "program": "dft", "energy_above_hull_meV_per_atom": 0, "magnetic_order": "none"}, "notes_on_the_results": {"notes": ["Every transition is moved up by 1.24 eV, which makes the least direct gap 2.57 eV, as in HSE06. That is also its band gap.", "The transition across r²SCAN's least direct gap, at Γ, is forbidden or nearly so: its Kane energy 2|p|²/m is under 0.01 eV. The first transition at that point whose mean Kane energy is 1 eV or more lies 1.77 eV higher.", "Direct absorption that is under 1 per μm, but can still matter in a thick piece, begins at the least direct gap of 2.57 eV.", "Up to 10 eV, the mean ε₂, smoothed, has peaks of 3.2 at 5.5 eV, 2.3 at 7.7 eV, 3.6 at 8.7 eV and 2.0 at 9.8 eV.", "The index rises by 0.0329 from 656 to 486 nm, for an Abbe number of 25.3, which doesn't count, since the crystal absorbs at or near those wavelengths.", "Sunlight (AM1.5G) offers 5.4 mA/cm² above the band gap of 2.57 eV, of which a film 500 nm thick on a mirror, with no reflection at its front, absorbs 0.2. With only the radiative loss of a perfect absorber with that gap, a film's efficiency would be 0.3%.", "Spin–orbit coupling, which is left out, narrows the least direct gap by 0.23 eV, and may move the onsets by as much."]}, "run_times": {"this_property": ["HSE06 single point (22 atoms, 4×4×4 k-mesh): 28 s on 16 vCPUs (AMD EPYC).", "r²SCAN single point with independent-particle optics, 2 runs (22 atoms, 4×4×4 k-mesh): 18 s (1 k-point for the optics, 28 empty bands) and 3.0 min (63 empty bands) on 4 vCPUs (AMD EPYC).", "Together these used 21 vCPU-minutes."]}}